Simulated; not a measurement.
{"formula": "Eu9MgB20O41S2", "space_group": "P6_3/m", "property": "relaxed structure and ground state", "method": {"name": "r²SCAN+D4", "program": "dft", "in_general": "The crystal is relaxed with density functional theory in a plane-wave PAW code, using r²SCAN+D4, with spin. That is r²SCAN, a meta-GGA functional, with the D4 correction for dispersion forces. DFT starts from a learned potential's guess (PET-MAD or PET-OMat) where that lies near the starting structure, and from the starting structure too where the guess goes far. A few collinear magnetic orders are tried wherever a moment survives, and the relaxation keeps the starting symmetry unless such an order lowers it. All this is at 0 K, for perfectly ordered crystals, without zero-point energy, spin–orbit coupling or a Hubbard U. D4 adds an attraction between pairs of atoms, whose strength goes by their elements, their numbers of neighbours and their estimated charges, and a term for triples. For many elements the pairs' strength can change abruptly with the number of neighbours, which put steps of up to 40 meV per atom in the energies of their measured crystals as we scaled the cells. Such steps turned up with Be, Na, Mg, K, Ca, Cr, Mn, Fe, Co, Ni, Rb, Sr, Tc, Ru, Pd, In, Sn, Cs, Ba, Eu, Re, Os, Tl and Pb, though seldom with some of them. Smaller ones, of up to about 7 meV per atom, also turned up with some of the other elements, most often Mo and W.", "caveats": ["r²SCAN can make the volume of a compound of divalent Eu 5% too small. It also binds trivalent Eu too weakly, by about 0.6 eV for each Eu atom beyond its usual error, in our test against measurement.", "The ground state's runs didn't search the filling of the open d or f shell, so a state of lower energy, perhaps with a gap, may have been missed."]}, "notes": ["r²SCAN can make the volume of a compound of divalent Eu 5% too small. It also binds trivalent Eu too weakly, by about 0.6 eV for each Eu atom beyond its usual error, in our test against measurement.", "The dispersion term of r²SCAN+D4 can change abruptly with an atom's number of neighbours. As we scaled measured crystals' cells, this put steps of up to 29 meV per atom in the energies of some with Mg, and of up to 4 meV per atom in the energies of some with Eu. We didn't check this crystal or its elements' references for such a step. One could make its cell and energy wrong."], "caution": "Some of these results are doubtful; see the notes after them.", "values": {"volume_Å3_per_atom": 10.07, "density_g_per_cm3": 5.26, "formation_energy_eV_per_atom": -2.901, "band_gap_eV": 0.0, "magnetic_order": "ferromagnetic", "net_spin_moment_μB_per_formula_unit": 57.0, "largest_atomic_spin_moment_μB": 6.35}, "structure": {"cell": {"a": 8.249, "c": 24.958}, "sites": [["Eu", "6h", 0.0841, 0.3153, 0.25], ["Eu", "12i", 0.1081, 0.7689, 0.6016], ["Mg", "2b", 0, 0, 0], ["B", "4f", "1/3", "2/3", 0.5287], ["B", "12i", 0.1364, 0.5014, 0.7], ["B", "12i", 0.1333, 0.7269, 0.0393], ["B", "12i", 0.145, 0.6281, 0.1345], ["O", "4f", "1/3", "2/3", 0.5861], ["O", "6h", 0.4185, 0.392, 0.25], ["O", "12i", 0.0275, 0.3985, 0.6548], ["O", "12i", 0.0783, 0.8525, 0.053], ["O", "12i", 0.1166, 0.594, 0.0756], ["O", "12i", 0.1791, 0.6968, 0.6968], ["O", "12i", 0.1858, 0.4813, 0.1524], ["O", "12i", 0.2011, 0.7291, 0.5112], ["S", "4e", 0, 0, 0.1809]], "relaxed_in": "r²SCAN+D4", "starting_structure": "a measured one from the Crystallography Open Database", "before_relaxation": {"space_group": "P6_3/m", "cell": {"a": 8.271, "c": 24.919}, "sites": [["Eu", "6h", 0.0898, 0.3155, 0.25], ["Eu", "12i", 0.1081, 0.7729, 0.6038], ["Mg", "2b", 0, 0, 0], ["B", "4f", "1/3", "2/3", 0.5313], ["B", "12i", 0.1357, 0.5019, 0.6999], ["B", "12i", 0.1386, 0.7328, 0.0377], ["B", "12i", 0.1447, 0.628, 0.1318], ["O", "4f", "1/3", "2/3", 0.5886], ["O", "6h", 0.4254, 0.3911, 0.25], ["O", "12i", 0.0259, 0.3968, 0.6538], ["O", "12i", 0.0858, 0.8592, 0.0527], ["O", "12i", 0.1127, 0.5926, 0.0728], ["O", "12i", 0.1796, 0.6971, 0.6939], ["O", "12i", 0.1845, 0.4806, 0.1484], ["O", "12i", 0.2042, 0.734, 0.5132], ["S", "4e", 0, 0, 0.1711]]}}, "measured": ["The calculation began from the structure of COD 4127432 (Chi et al., Journal of the American Chemical Society, 2019, doi:10.1021/jacs.9b04627)."], "notes_on_the_results": {"notes": ["Relaxed Eu₉MgB₂₀O₄₁S₂: space group P6_3/m, 146 atoms in the primitive cell, 10.07 Å³ per atom, 5.26 g/cm³", "Neighbours: Eu1 has 6 O (3 at 2.50, 2 at 2.71 and 1 at 2.77 Å) and 2 S at 2.90 Å [3 more O at 3.37 to 3.43 Å]. Eu2 has 8 O at 2.38 to 2.70 Å and 1 S at 3.17 Å [2 more O at 3.08 to 3.25 Å]. Mg has 6 O at 2.11 Å [MgO₆ octahedron, angles 85 to 95°]. B1, B2 and B4 have 4 O at 1.42 to 1.49 Å. B3 has 3 O (1 at 1.37 and 2 at 1.38 Å). O1 has 1 B at 1.43 Å and 3 Eu at 2.42 Å. O2, O6 and O7 have 2 B at 1.46 to 1.49 Å (113 to 126° apart) and 2 Eu at 2.50 to 2.77 Å. O3 and O8 have 2 B at 1.38 to 1.48 Å (129 to 131° apart) and 1 Eu at 2.38 to 2.46 Å. O4 has 1 B at 1.37 Å, 1 Mg at 2.11 Å and 2 Eu at 2.45 and 2.54 Å. O5 has 2 B at 1.38 and 1.49 Å (124° apart) and 1 Eu at 2.70 Å. S has 6 Eu (3 at 2.90 and 3 at 3.17 Å). The shortest Eu–B distance is 2.99 Å, Eu–Mg 3.54 Å and Eu–Eu 3.95 Å.", "DFT ends in this structure both from the starting structure and from a learned potential's guess.", "Formation energy: −2.901 eV per atom, from distorted bcc Eu (space group Cmme, antiferromagnetic in r²SCAN+D4), hcp Mg (space group P6_3/mmc), α-rhombohedral B (space group R-3m), O₂ molecules and orthorhombic S₈ (space group Fddd).", "A moment of about 6 μB marks Eu as trivalent, or nearly so. The real trivalent ion has no moment in its ground state, since its orbital moment, which is left out here, cancels its spin. r²SCAN+D4 also puts its one empty majority-spin 4f level at or just above the Fermi level, which closes any real gap or makes it far too narrow.", "Magnetism: undecided, since a doubled cell would be over our limit of 160 atoms, and so no order that alternates from cell to cell was tried. The results here are for the lowest order that was found without doubling the cell, which is ferromagnetic, with a net moment of 57.00 μB per formula unit (μ₀M = 0.903 T). There too, the lowest states are too close to rank with confidence. The pairs that S bridges at over 140° are Eu–S–Eu at 5.97 Å (159°). The moments within atomic spheres, whose radii are about 0.4 of each atom's shortest bond and so grow with it, are Eu1 6.35, Eu2 6.18, O1 −0.04, S −0.12 μB.", "This is the lowest state found from 77 collinear starts. On the structure relaxed from parallel spins, rougher runs with fewer k-points give the states these energies in meV per Eu, by the share of pairs that are opposed: parallel, 0; none of Eu1–Eu2 at 3.95 Å, all of Eu2–Eu2 at 5.65 Å, none of Eu1–Eu2 at 5.97 Å and none of Eu2–Eu2 at 7.41 Å, +0.1; 1/4 of Eu1–Eu2 at 3.95 Å, half of Eu2–Eu2 at 5.65 Å, 1/4 of Eu1–Eu2 at 5.97 Å and half of Eu2–Eu2 at 7.41 Å, +0.6; all of Eu1–Eu2 at 3.95 Å, none of Eu2–Eu2 at 5.65 Å, all of Eu1–Eu2 at 5.97 Å and none of Eu2–Eu2 at 7.41 Å, +2.1. With the full k-points, and relaxed only where that promised a gain, the best other state lies 0.1 meV per Eu higher. The list leaves out further states, from +1.1 up.", "Band gap (r²SCAN+D4): none, or under 0.05 eV. Its Fermi level lies less than 0.1 eV above a gap of about 0.4 eV, with 6 electrons between them for every 146 atoms, and less than 0.1 eV below a gap of about 2.9 eV, with 12 holes between them for every 146 atoms. The density of states at the Fermi level, averaged over about 0.1 eV, is 0.57 per eV per atom. Its spin polarisation is 100%, in favour of the majority spin. It is a half-metal: the minority spin has a gap of 4.48 eV, with the Fermi level 0.87 eV above the gap's lower edge. But r²SCAN puts europium's filled 4f states too high, which often closes a gap, and makes what is said of the two spins unreliable. The electrons here nearly fill whole bands, so the real crystal may well be a semiconductor."], "on_the_method": {"caveats": ["A moment of about 6 μB marks Eu as trivalent, or nearly so. The real trivalent ion has no moment in its ground state, since its orbital moment, which is left out here, cancels its spin. r²SCAN+D4 also puts its one empty majority-spin 4f level at or just above the Fermi level, which closes any real gap or makes it far too narrow.", "The density of states at the Fermi level, averaged over about 0.1 eV, is 0.57 per eV per atom. Its spin polarisation is 100%, in favour of the majority spin. It is a half-metal: the minority spin has a gap of 4.48 eV, with the Fermi level 0.87 eV above the gap's lower edge. But r²SCAN puts europium's filled 4f states too high, which often closes a gap, and makes what is said of the two spins unreliable."]}}, "run_times": {"this_calculation": ["The learned potential PET-OMat, first guess at the structure, which DFT may not use (146 atoms): 31 s on 4 vCPUs (AMD EPYC).", "r²SCAN+D4 single point, 83 runs (146 atoms, spin-polarised): from 45 s (9 k-points) to 18 min (32 k-points, light settings) on 16 vCPUs, summing to 8.0 h.", "r²SCAN+D4 relaxation, 2 runs (146 atoms, spin-polarised): 5.1 min (32 k-points, 6 steps) and 8.8 min (50 k-points, 7 steps) on 16 vCPUs (Intel Xeon).", "r²SCAN+D4 single point with band energies, 2 runs (146 atoms, 72 k-points, spin-polarised): 7.2 min (bands at 48 k-points) and 10 min (bands at 25 k-points) on 16 vCPUs (AMD EPYC).", "Together these used 137 vCPU-hours."]}}